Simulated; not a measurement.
{"formula": "Mg2GeSiN4", "space_group": "Pmn2_1", "property": "phonon spectrum", "method": {"name": "harmonic phonons by finite displacements in r²SCAN", "program": "The DFT code for the forces and phonopy 4.13 for the interpolation, with our own scripts for the force constants and sums", "known_error": "In our tests of r²SCAN on insulators without moments, the highest optical frequency at Γ, without any longitudinal shift, was typically 1.3% from the measured one (91 crystals) and the entropy at 298 K 1.2% (62), with nine in ten within about 6 and 4%, but one soft polar mode was 30% too low."}, "notes": ["The force constants are from frozen waves at 12 distinct wavevectors, on a superlattice that is at least 11 Å across.", "The LO–TO splitting is from Born charges and ε∞ found by perturbation theory with r²SCAN.", "The optical frequencies at Γ are without the shift of the longitudinal modes.", "The sums over the modes are given whether or not the crystal survives to each temperature, and leave out anharmonicity and thermal expansion.", "An instability between the calculated wavevectors could be missed, as could a weak one to a uniform strain.", "The Debye temperature is that of a Debye spectrum with the same mean frequency, and can lie far from the usual one, which rests on the sound waves.", "The dispersion's lines are in the reciprocal axes of the conventional cell, and run from Γ up to the wave that doubles the primitive cell. A point with * is interpolated, which is least sure for the lowest branches, and can make a real mode imaginary. At ζ = 0 the longitudinal modes have their shift for that direction.", "Wavevectors q are in the reciprocal axes of the conventional cell.", "The remaining notes are on the crystal's structure and ground state.", "The gap in r²SCAN is typically 20 to 30% too narrow, by our tests."], "values": {"has_imaginary_modes": false, "highest_frequency_cm-1": 959, "optical_frequencies_at_gamma_cm-1": [168, 191, 205, 216, 246, 255, 264, 292, 294, 307, 322, 331, 333, 382, 398, 401, 430, 436, 446, 465, 472, 481, 490, 525, 539, 555, 557, 570, 597, 626, 627, 639, 650, 659, 681, 696, 712, 716, 720, 757, 795, 831, 842, 850, 875], "highest_longitudinal_frequency_at_gamma_cm-1": 959, "frequencies_at_zone_boundary_cm-1": {"q = (0, 1/2, 0)": [73, 127, 155, 184, 188, 200, 215, 241, 242, 244, 253, 305, 309, 314, 336, 347, 358, 361, 414, 429, 442, 443, 448, 473, 483, 517, 541, 542, 548, 558, 564, 591, 624, 639, 648, 662, 664, 671, 696, 710, 731, 741, 783, 792, 839, 844, 854, 944], "q = (1/2, 0, 0)": [128, 128, 128, 128, 223, 223, 250, 250, 277, 277, 295, 295, 310, 310, 321, 321, 362, 362, 416, 416, 432, 432, 457, 457, 493, 493, 527, 527, 568, 568, 603, 603, 634, 634, 653, 653, 662, 662, 717, 717, 732, 732, 836, 836, 847, 847, 860, 860], "q = (0, 0, 1/2)": [129, 129, 152, 152, 192, 192, 196, 196, 241, 241, 250, 250, 314, 314, 332, 332, 336, 336, 442, 442, 469, 469, 483, 483, 502, 502, 549, 549, 564, 564, 579, 579, 650, 650, 659, 659, 675, 675, 702, 702, 706, 706, 772, 772, 848, 848, 920, 920], "q = (0, 1/2, 1/2)": [151, 151, 175, 175, 203, 203, 222, 222, 230, 230, 263, 263, 282, 282, 299, 299, 366, 366, 402, 402, 472, 472, 488, 488, 518, 518, 552, 552, 554, 554, 572, 572, 648, 648, 651, 651, 679, 679, 702, 702, 706, 706, 789, 789, 855, 855, 911, 911], "q = (1/2, 1/2, 0)": [167, 167, 179, 179, 199, 199, 225, 225, 282, 282, 310, 310, 320, 320, 341, 341, 353, 353, 379, 379, 424, 424, 441, 441, 497, 497, 534, 534, 571, 571, 596, 596, 633, 633, 654, 654, 662, 662, 709, 709, 753, 753, 794, 794, 847, 847, 887, 887], "q = (1/2, 0, 1/2)": [172, 172, 187, 187, 190, 190, 230, 230, 236, 236, 270, 270, 305, 305, 331, 331, 353, 353, 398, 398, 451, 451, 468, 468, 519, 519, 534, 534, 571, 571, 607, 607, 635, 635, 660, 660, 678, 678, 704, 704, 726, 726, 773, 773, 867, 867, 901, 901], "q = (1/2, 1/2, 1/2)": [176, 176, 188, 188, 216, 216, 230, 230, 255, 255, 285, 285, 287, 287, 304, 304, 391, 391, 413, 413, 421, 421, 443, 443, 519, 519, 539, 539, 566, 566, 587, 587, 627, 627, 667, 667, 683, 683, 698, 698, 742, 742, 781, 781, 870, 870, 892, 892]}, "dispersion_cm-1": {"(ζ, 0, 0)": {"ζ = 0": [0, 0, 0, 168, 191, 205, 216, 246, 256, 264, 292, 294, 307, 322, 331, 333, 382, 397, 401, 430, 436, 459, 465, 472, 482, 490, 525, 539, 555, 568, 570, 626, 627, 636, 639, 650, 659, 681, 712, 716, 720, 757, 795, 831, 842, 850, 873, 875], "ζ = 1/4*": [58, 64, 128, 183, 185, 208, 237, 241, 256, 277, 294, 296, 300, 320, 327, 341, 367, 369, 418, 430, 432, 440, 460, 466, 488, 491, 524, 536, 561, 570, 580, 618, 631, 631, 648, 655, 658, 675, 713, 717, 720, 749, 813, 835, 842, 850, 868, 869], "ζ = 1/2": [128, 128, 128, 128, 223, 223, 250, 250, 277, 277, 295, 295, 310, 310, 321, 321, 362, 362, 416, 416, 432, 432, 457, 457, 493, 493, 527, 527, 568, 568, 603, 603, 634, 634, 653, 653, 662, 662, 717, 717, 732, 732, 836, 836, 847, 847, 860, 860]}, "(0, ζ, 0)": {"ζ = 0": [0, 0, 0, 168, 191, 205, 217, 246, 255, 264, 292, 294, 307, 322, 331, 333, 382, 398, 401, 433, 436, 446, 465, 481, 490, 494, 525, 539, 557, 558, 570, 597, 626, 639, 640, 650, 681, 686, 696, 712, 716, 753, 757, 804, 831, 848, 850, 950], "ζ = 1/4*": [50, 76, 130, 163, 198, 211, 213, 241, 248, 253, 269, 280, 316, 320, 324, 334, 384, 388, 418, 431, 437, 443, 449, 481, 482, 506, 531, 540, 554, 556, 568, 595, 624, 638, 644, 657, 674, 676, 696, 711, 723, 748, 769, 798, 836, 846, 852, 947], "ζ = 1/2": [73, 127, 155, 184, 188, 200, 215, 241, 242, 244, 253, 305, 309, 314, 336, 347, 358, 361, 414, 429, 442, 443, 448, 473, 483, 517, 541, 542, 548, 558, 564, 591, 624, 639, 648, 662, 664, 671, 696, 710, 731, 741, 783, 792, 839, 844, 854, 944]}, "(0, 0, ζ)": {"ζ = 0": [0, 0, 0, 168, 191, 205, 216, 246, 255, 264, 292, 294, 309, 322, 331, 333, 389, 397, 401, 430, 446, 465, 469, 472, 481, 490, 539, 547, 555, 557, 570, 597, 626, 627, 647, 659, 681, 696, 706, 712, 717, 720, 760, 795, 832, 842, 875, 959], "ζ = 1/4": [73, 84, 148, 159, 186, 200, 203, 220, 243, 252, 262, 268, 285, 315, 338, 343, 356, 398, 418, 444, 452, 472, 472, 480, 492, 494, 542, 555, 556, 557, 573, 590, 634, 638, 649, 661, 676, 697, 699, 709, 711, 716, 762, 785, 838, 849, 888, 948], "ζ = 1/2": [129, 129, 152, 152, 192, 192, 196, 196, 241, 241, 250, 250, 314, 314, 332, 332, 336, 336, 442, 442, 469, 469, 483, 483, 502, 502, 549, 549, 564, 564, 579, 579, 650, 650, 659, 659, 675, 675, 702, 702, 706, 706, 772, 772, 848, 848, 920, 920]}}, "density_of_states": {"bin_width_cm-1": 50, "percent_of_modes": [0, 1, 2, 8, 8, 8, 7, 4, 7, 7, 7, 8, 5, 9, 7, 4, 2, 5, 2, 0]}, "mean_frequency_cm-1": 488, "mean_frequency_by_element_cm-1": {"Mg": 349, "Ge": 276, "Si": 515, "N": 603}, "debye_temperature_of_the_mean_frequency_K": 936, "widest_gap_cm-1": 0, "zero_point_energy_meV_per_atom": 90.7, "vibrational_free_energy_meV_per_atom": {"50 K": 91, "100 K": 90, "200 K": 86, "298 K": 76, "600 K": 15, "1000 K": -118}, "vibrational_entropy_J_per_K_mol_atoms": {"50 K": 0.3, "100 K": 1.8, "200 K": 6.9, "298 K": 12.3, "600 K": 25.8, "1000 K": 37.5}, "isochoric_heat_capacity_J_per_K_mol_atoms": {"50 K": 0.9, "100 K": 4.1, "200 K": 11.1, "298 K": 16.0, "600 K": 21.9, "1000 K": 23.8}, "isochoric_specific_heat_at_298_K_J_per_g_K": 0.622, "mean_on_site_force_constant_N_per_m": {"Mg": 199, "Ge": 432, "Si": 519, "N": 330}, "rms_displacement_along_one_axis_at_298_K_Å": {"Mg": 0.068, "Ge": 0.054, "Si": 0.054, "N": 0.063}, "rms_displacement_along_one_axis_at_0_K_Å": {"Mg": 0.048, "Ge": 0.033, "Si": 0.039, "N": 0.049}, "rms_displacement_by_axis_at_298_K_Å": {"Mg": {"a": 0.066, "b": 0.064, "c": 0.074}, "Ge": {"a": 0.055, "b": 0.054, "c": 0.054}, "Si": {"a": 0.055, "b": 0.054, "c": 0.054}, "N": {"a": 0.064, "b": 0.061, "c": 0.064}}}, "structure": {"cell": {"a": 6.137, "b": 5.701, "c": 5.083}, "sites": [["Mg", "4b", 0.2497, 0.1688, 0], ["Ge", "2a", 0, 0.3494, 0.4904], ["Si", "2a", 0, 0.657, 0.99], ["N", "2a", 0, 0.377, 0.1261], ["N", "2a", 0, 0.6393, 0.6487], ["N", "4b", 0.2395, 0.8121, 0.0858]], "relaxed_in": "r²SCAN", "starting_structure": "a calculated one from the Alexandria database"}, "ground_state": {"method": "r²SCAN", "program": "dft", "energy_above_hull_meV_per_atom": 55, "magnetic_order": "none"}, "notes_on_the_results": {"notes": ["The zone's boundary is listed only where a wave doubles the cell. The softest mode there has 40% of its kinetic energy on Ge, 26% on N, 19% on Mg and 14% on Si, and moves the atoms mostly along a.", "The spectrum has no gap wider than 6 cm⁻¹."]}, "run_times": {"this_property": ["r²SCAN single point (16 atoms, 128 k-points): 23 s on 4 vCPUs (AMD EPYC).", "r²SCAN single point, 118 runs: from 7 s (16 atoms, 128 k-points) to 43 s (32 atoms, 4×4×4 k-mesh) on 16 vCPUs, summing to 39 min.", "r²SCAN single point, 52 runs (64 atoms, 32 k-points): 18 to 98 s each on 16 vCPUs, summing to 40 min.", "r²SCAN DFPT permittivity and Born charges with their ground state (16 atoms, 54 k-points, further k-points of its own for the field's response): 25 s on 16 vCPUs (AMD EPYC).", "phonopy, phonon spectrum and thermal properties from given force constants (16 atoms): 7 s on 4 vCPUs (Intel Xeon).", "phonopy, phonon density of states from given force constants (16 atoms): 3 s on 4 vCPUs (Intel Xeon).", "phonopy, phonon dispersion from given force constants (16 atoms): 2 s on 4 vCPUs (Intel Xeon).", "Together these used 21 vCPU-hours."]}}